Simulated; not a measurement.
{"formula": "CsNa2TlCl6", "space_group": "R3", "property": "relaxed structure and formation energy", "method": {"name": "r²SCAN+rVV10", "program": "dft"}, "notes": ["The values with spin–orbit coupling rest on a further run, with no atom moved. All the others leave it out.", "The hull is built from a list of measured and predicted phases of these elements, in the same method. Most of those were relaxed by a learned potential and then loosely by DFT, which in a few left the potential's cell as it was.", "Without spin–orbit coupling, which lowers free atoms of Tl, Pb, Bi and Po, the cohesive energy is too high.", "A label such as Na1 counts that element's sites, in the structure's order.", "The formation energy is relative to bcc Cs, bcc Na, hcp Tl and Cl₂ molecules.", "Our list of phases has no other structure of this formula, so none was compared.", "The gap of a halide in r²SCAN+rVV10 is typically 25 to 35% too narrow, by our tests."], "values": {"formation_energy_eV_per_atom": -1.701, "energy_above_hull_meV_per_atom": 52, "cohesive_energy_eV_per_atom": 3.03, "band_gap_eV": 2.6, "gap_is_direct": true, "least_direct_gap_eV": 2.6, "density_g_per_cm3": 3.51, "volume_Å3_per_atom": 28.2, "magnetic_order": "none", "formation_energy_with_spin_orbit_eV_per_atom": -1.692, "band_gap_with_spin_orbit_eV": 2.57, "least_direct_gap_with_spin_orbit_eV": 2.57, "dimensions_of_bonding": 3, "is_polar": true, "nearest_neighbours_Å": {"Tl–Cl": 2.62, "Na–Cl": 2.73, "Cs–Cl": 3.32}, "neighbours": {"Cs": "9 Cl (3 at 3.32, 3 at 3.76 and 3 at 3.85 Å) [3 more Cl at 4.38 Å]", "Na1": "6 Cl (3 at 2.73 and 3 at 2.83 Å)", "Na2": "6 Cl (3 at 2.77 and 3 at 2.83 Å)", "Tl": "6 Cl (3 at 2.62 and 3 at 2.63 Å) [TlCl₆ octahedron, angles 81 to 104°]", "Cl1": "1 Tl at 2.62 Å, 2 Na at 2.77 and 2.83 Å and 1 Cs at 3.76 Å", "Cl2": "1 Tl at 2.63 Å, 2 Na at 2.73 and 2.83 Å and 2 Cs at 3.32 and 3.85 Å"}, "shortest_distances_of_other_pairs_Å": {"Na–Tl": 3.71}, "lowest_mixture_of_other_formulas": [{"formula": "Cs3Tl2Cl9", "space_group": "R-3c", "share_of_atoms": 0.467, "formation_energy_eV_per_atom": -1.647, "structure_is_from": "the Materials Project"}, {"formula": "Na3TlCl6", "space_group": "P-31c", "share_of_atoms": 0.333, "formation_energy_eV_per_atom": -1.665, "structure_is_by_analogy": true}, {"formula": "NaCl", "space_group": "Fm-3m", "share_of_atoms": 0.2, "formation_energy_eV_per_atom": -2.147, "structure_is_from": "the Materials Project"}], "energy_above_that_mixture_meV_per_atom": 52}, "structure": {"cell": {"a": 7.077, "c": 19.502}, "sites": [["Cs", "3a", 0, 0, 0], ["Na", "3a", 0, 0, 0.2162], ["Na", "3a", 0, 0, 0.7402], ["Tl", "3a", 0, 0, 0.5498], ["Cl", "9b", 0.0074, 0.317, 0.4784], ["Cl", "9b", 0.1333, 0.7897, 0.3041]], "relaxed_in": "r²SCAN+rVV10", "before_relaxation": {"source": "a calculated one from the Alexandria database", "space_group": "R3", "cell": {"a": 7.245, "c": 20.186}, "sites": [["Cs", "3a", 0, 0, 0], ["Na", "3a", 0, 0, 0.2118], ["Na", "3a", 0, 0, 0.7334], ["Tl", "3a", 0, 0, 0.5407], ["Cl", "9b", 0.0059, 0.3141, 0.4721], ["Cl", "9b", 0.1256, 0.775, 0.2945]]}}, "notes_on_the_results": {"notes": ["DFT reaches this structure both by itself and after a learned potential has taken the relaxation's first steps. No distortion of lower symmetry was looked for, except any that an order of spins or orbitals brings, so the crystal may be unstable against one.", "Through its 6 Cl, Na1 shares edges with 3 Tl, and corners with 6 Na (Na–Cl–Na 124 to 167°). Through its 6 Cl, Na2 shares a face with 1 Tl, and corners with 6 Na (Na–Cl–Na 124 to 167°) and 3 Tl. Through its 6 Cl, Tl shares a face with 1 Na, edges with 3 Na, and corners with 3 Na. That count leaves out Cs.", "No moments survive from a start with parallel spins.", "The band gap is direct, at Γ. The valence bands are as high at a point near k = (0, 0, 0.6), to within 0.01 eV. Here k is in the reciprocal axes of the conventional cell."], "on_the_method": {"known_error": "On compounds with a large volume per atom in our tests, it missed measured formation enthalpies by 0.06 eV per atom and volumes by 1.7% on average. Its competing phases and elements may have used any of our builds. Put on one zero, their energies agreed within 0.13 meV per atom in nine of ten, but about one magnetic run in fifty ended in another state."}}, "run_times": {"relaxation_and_ground_state": ["The learned potential PET-MAD, first guess at the structure, which DFT may not use (10 atoms): 9 s on 4 vCPUs (AMD EPYC).", "r²SCAN+rVV10 single point, 4 runs (10 atoms): from 8 s (25 k-points) to 23 s (162 k-points) on 4 vCPUs, summing to 62 s.", "r²SCAN+rVV10 relaxation (10 atoms, 50 k-points, 6 steps): 10 s on 16 vCPUs (Intel Xeon).", "r²SCAN+rVV10 relaxation (10 atoms, 25 k-points, 5 steps): 9 s on 4 vCPUs (AMD EPYC).", "r²SCAN+rVV10 single point with band energies, 2 runs (10 atoms, 50 k-points): 10 s (bands at 41 k-points) and 15 s (bands at 10 k-points) on 4 vCPUs.", "r²SCAN+rVV10+SOC single point with band energies (10 atoms, 25 k-points, bands at 9 k-points): 8 s on 16 vCPUs (Intel Xeon).", "Together these used 12 vCPU-minutes."]}}